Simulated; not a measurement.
{"formula": "Sc2Hf3Co2", "space_group": "C2/m", "property": "relaxed structure and formation energy", "method": {"name": "r²SCAN", "program": "dft", "known_error": "On magnetic metals in our tests, it missed measured formation enthalpies by 0.08 eV per atom and volumes by 2% on average. Its competing phases and elements may have used any of our builds. Put on one zero, their energies agreed within 0.13 meV per atom in nine of ten, but about one magnetic run in fifty ended in another state."}, "notes": ["A learned potential took the relaxation's first steps, and DFT finished it. No distortion of lower symmetry was looked for, except any that an order of spins or orbitals brings, so the crystal may be unstable against one.", "The values with spin–orbit coupling rest on a further run, with no atom moved and the spins started along c. All the others leave it out.", "The hull is built from a list of measured and predicted phases of these elements, in the same method. Most of those were relaxed by a learned potential and then loosely by DFT, which in a few left the potential's cell as it was.", "In our tests the cohesive energies of 22 transition metals missed by 0.4 eV per atom on average, and a compound carries its elements' errors in proportion.", "The states at the Fermi level are averaged over about 0.1 eV.", "A label such as Hf1 counts that element's sites, in the structure's order.", "The formation energy is relative to hcp Sc (ferromagnetic in r²SCAN, unlike the real metal; the moments lower that metal by about 40 meV per Sc atom), hcp Hf and ferromagnetic fcc Co (lower in r²SCAN than its usual form).", "Our list of phases has no other structure of this formula, so none was compared.", "r²SCAN puts the magnetic metals Cr, Fe and Co too low in energy beside many of their compounds, so one that has been made can seem unstable, most of all where that element is among its competing phases. In our tests, the formation energies of CoSb, Co₂P, Zr₂Co, HfCo₂, FeGe, FeSi and Cr₃Si lay about 0.1 to 0.2 eV per atom above measured ones, but those of Pt's alloys with Cr or Fe (CrPt₃, FePt, FePt₃ and Fe₃Pt) lay about as far below.", "r²SCAN can give a metal moments that are too large, or that the real one lacks, and can choose the wrong order."], "structure": {"cell": {"a": 11.207, "b": 3.251, "c": 8.217, "beta": 115.69}, "sites": [["Sc", "4i", 0.3447, 0, 0.1906], ["Hf", "2a", 0, 0, 0], ["Hf", "4i", 0.1182, 0, 0.4396], ["Co", "4i", 0.3277, 0, 0.7634]], "relaxed_in": "r²SCAN", "before_relaxation": {"source": "a calculated one from the Alexandria database", "space_group": "C2/m", "cell": {"a": 11.043, "b": 3.312, "c": 8.095, "beta": 114.81}, "sites": [["Sc", "4i", 0.3445, 0, 0.1925], ["Hf", "2a", 0, 0, 0], ["Hf", "4i", 0.1176, 0, 0.4382], ["Co", "4i", 0.3337, 0, 0.7644]]}}, "values": {"formation_energy_eV_per_atom": -0.165, "energy_above_hull_meV_per_atom": 71, "cohesive_energy_eV_per_atom": 5.39, "band_gap_eV": 0.0, "states_at_fermi_level_per_eV_per_atom": 0.65, "unenhanced_sommerfeld_coefficient_mJ_per_K2_per_mol_of_atoms": 1.53, "density_g_per_cm3": 9.15, "volume_Å3_per_atom": 19.27, "magnetic_order": "antiferromagnetic", "kind_of_order_is_decided_in_this_method": true, "net_moment_μB_per_formula_unit": 0.0, "formation_energy_with_spin_orbit_eV_per_atom": -0.172, "band_gap_with_spin_orbit_eV": 0.0, "states_at_fermi_level_with_spin_orbit_per_eV_per_atom": 0.66, "dimensions_of_bonding": 3, "is_polar": false, "nearest_neighbours_Å": {"Hf–Co": 2.58, "Sc–Co": 2.67}, "neighbours": {"Sc": "4 Co (2 at 2.67, 1 at 3.43 and 1 at 3.52 Å, the nearest two 75° apart), 7 Hf at 3.24 to 3.48 Å and 4 Sc (2 at 3.25 and 2 at 3.35 Å)", "Hf1": "4 Co at 2.63 Å, 6 Sc (4 at 3.24 and 2 at 3.48 Å) and 4 Hf (2 at 3.25 and 2 at 3.26 Å)", "Hf2": "3 Co (2 at 2.58 and 1 at 2.68 Å), 6 Hf at 3.13 to 3.26 Å and 4 Sc (2 at 3.28 and 2 at 3.31 Å)", "Co": "5 Hf (2 at 2.58, 2 at 2.63 and 1 at 2.68 Å), 4 Sc (2 at 2.67, 1 at 3.43 and 1 at 3.52 Å) and 2 Co at 3.25 Å"}, "lowest_mixture_of_other_formulas": [{"formula": "HfCo", "space_group": "Pm-3m", "share_of_atoms": 0.571, "formation_energy_eV_per_atom": -0.412, "structure_is_from": "the Materials Project"}, {"formula": "Sc", "share_of_atoms": 0.257}, {"formula": "ScHf5", "space_group": "P-62m", "share_of_atoms": 0.171, "formation_energy_eV_per_atom": -0.006, "structure_is_from": "the Materials Project"}], "energy_above_that_mixture_meV_per_atom": 71}, "notes_on_the_results": {"notes": ["The relaxed crystal is itself among the listed phases, one from Alexandria."]}, "run_times": {"relaxation_and_ground_state": ["The learned potential PET-OMat, first guess at the structure, which DFT may not use (7 atoms): 10 s on 4 vCPUs (AMD EPYC).", "r²SCAN single point, 2 runs (7 atoms): 15 s (400 k-points, light settings) and 20 s (81 k-points, spin-polarised) on 4 vCPUs (AMD EPYC).", "r²SCAN single point, 21 runs (spin-polarised): from 13 s (7 atoms, 400 k-points, light settings) to 2.0 min (28 atoms, 120 k-points, light settings) on 16 vCPUs (AMD EPYC), summing to 15 min.", "r²SCAN relaxation, 3 runs (spin-polarised): from 35 s (7 atoms, 288 k-points, 7 steps) to 67 s (14 atoms, 144 k-points, 6 steps) on 16 vCPUs (AMD EPYC), summing to 2.8 min.", "r²SCAN single point with band energies (14 atoms, 450 k-points, bands at 261 k-points, spin-polarised): 2.2 min on 16 vCPUs (AMD EPYC).", "r²SCAN single point with density of states (14 atoms, 90 k-points, 720-point k-mesh for the density of states, spin-polarised): 52 s on 16 vCPUs (AMD EPYC).", "r²SCAN+SOC single point with density of states (14 atoms, 90 k-points, 720-point k-mesh for the density of states): 4.0 min on 16 vCPUs (AMD EPYC).", "Together these used 6.6 vCPU-hours."]}}